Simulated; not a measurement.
{"formula": "MgPd4PtSb", "space_group": "P4/mmm", "property": "orbital make-up of the electronic states", "method": {"name": "r²SCAN, with Löwdin's projections of the states", "program": "our DFT code", "known_error": "In our tests on 61 crystals, our DFT code and VASP agreed within 0.05 eV on a centre and 1 point on a share nine times in ten, but another choice of orbitals often changes a share by 10 to 60% of itself, and typically moves a centre by 0.1 eV, or by 0.3 for an early metal's d and 0.7 for a metal's p."}, "notes": ["Our DFT code projects the states on free atoms' orbitals, made orthogonal by Löwdin's method, and our own script averages over energy, so counts and shares are approximate.", "A shell's centre is the mean energy of the middle 80% of its filled states, over all its element's atoms, and its marks are the means around their 10% and 90% points. Its count includes its share of the bonds, so a formally empty shell has one too.", "Energies are from the Fermi level, and states are counted down to −12 eV, or −17 for Sb 5s and Sb 5p. A shell may have gaps between its marks, so its centre is a mean and needn't be a level. Weight in a distant band can pull a mark far out, and the centre too.", "Densities of states are of both spins, and are converged to about 5%, except beside narrow peaks and in dips. Those at the Fermi level are averaged over about 0.1 eV, so beside a steep edge they take in its tail.", "The rest of the states lies in shells that aren't named, such as most elements' outer s, or in no orbital, as between the atoms. Most metals' empty p shells aren't projected on, so their neighbours' counts and shares take in part of that weight.", "These states are calculated without spin–orbit coupling, which would split Pt 5d and Sb 5p."], "structure": {"cell": {"a": 4.004, "c": 7.364}, "sites": [["Mg", "1a", 0, 0, 0], ["Pd", "4i", 0, 0.5, 0.2649], ["Pt", "1c", 0.5, 0.5, 0], ["Sb", "1d", 0.5, 0.5, 0.5]], "relaxed_in": "r²SCAN", "starting_structure": "a calculated one from the Open Quantum Materials Database"}, "values": {"filled_shells": {"Pd 4d": {"electrons_per_atom": 9.4, "centre_eV": -2.7, "lower_mark_eV": -4.6, "upper_mark_eV": -1.0}, "Pt 5d": {"electrons_per_atom": 9.3, "centre_eV": -2.46, "lower_mark_eV": -4.4, "upper_mark_eV": -0.7}, "Sb 5s": {"electrons_per_atom": 1.5, "centre_eV": -10.08, "lower_mark_eV": -11.0, "upper_mark_eV": -3.7}, "Sb 5p": {"electrons_per_atom": 3.2, "centre_eV": -3.93, "lower_mark_eV": -5.8, "upper_mark_eV": -0.7}}, "states_at_the_fermi_level_per_eV_per_atom": 0.27, "mean_states_per_eV_per_atom_in_ranges_from_the_fermi_level": {"−1.5 to 0 eV": 1.08, "−0.3 to 0 eV": 0.68, "0 to 0.3 eV": 0.22, "0 to 1.5 eV": 0.24}, "shares_at_the_fermi_level_percent": {"Pd 4d": 41, "Sb 5p": 17, "Pt 5d": 11, "Sb 5s": 2, "the rest": 29}, "states_at_the_fermi_level_per_eV_per_atom_of_its_element": {"Pd 4d": 0.2, "Pt 5d": 0.21, "Sb 5s": 0.045, "Sb 5p": 0.32}}, "ground_state": {"method": "r²SCAN", "program": "our DFT code", "energy_above_hull_meV_per_atom": 12, "magnetic_order": "none"}, "notes_on_the_results": {"notes": ["Within 1.5 eV of the Fermi level the density of states, per eV and atom and averaged over about 0.1 eV, is highest (1.91) at the lower end of that range. Within 1.5 eV of the Fermi level it is lowest (0.19) at +0.55 eV."]}, "run_times": {"this_property": ["Our DFT code, r²SCAN single point with density of states (7 atoms, 405 k-points, 2,304-point k-mesh for the density of states): 38 s on 4 vCPUs (AMD EPYC)."]}}